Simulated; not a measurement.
{"formula": "Rb2AgAsS4", "space_group": "P-1", "property": "refractive index and optical absorption", "method": {"name": "r²SCAN+rVV10 by independent particles, moved to HSE06's gap, without excitons, local fields, phonons or spin–orbit coupling", "program": "dft", "known_error": "In our tests on 54 crystals with direct gaps over 1.2 eV, it missed the refractive index measured below the gap by 3% on average, while Abbe numbers were about a quarter too high, and absorption near the edge was often only half the measured."}, "notes": ["Local fields, which are strong in a molecule or a molecular ion, would lower the index most along its bonds, and can halve the birefringence.", "The onsets share the error of HSE06's gap. In our tests on 80 compounds of Cu or Ag, HSE06 missed the measured gap by 0.35 eV on average, and was usually too narrow.", "The remaining notes are on the crystal's structure and ground state.", "r²SCAN+rVV10 puts Cu's and Ag's filled d levels too high, so such a compound's gap is typically 0.6 to 1.1 eV too narrow, and can close."], "values": {"refractive_index_at_long_wavelengths": 2.12, "electronic_permittivity": 4.5, "refractive_index_at_589_nm": 2.24, "refractive_index_at_589_nm_by_polarisation": {"at 32° from b": 2.18, "at 48° from c": 2.22, "at 8° from a": 2.3}, "birefringence_at_long_wavelengths": 0.08, "birefringence_at_589_nm": 0.114, "abbe_number": null, "onset_of_direct_absorption_at_1_per_μm_eV": 2.83, "onset_above_band_gap_eV": 0.16, "onset_of_direct_absorption_at_10_per_μm_eV": 3.23, "direct_absorption_at_589_nm_per_μm": 0, "efficiency_of_an_ideal_solar_cell_0.5_μm_thick_by_direct_absorption_percent": 6.3}, "structure": {"cell": {"a": 6.708, "b": 6.953, "c": 10.945, "alpha": 94.98, "beta": 108.74, "gamma": 111.09}, "sites": [["Rb", "2i", 0.0578, 0.0174, 0.306], ["Rb", "2i", 0.3472, 0.7324, 0.1023], ["Ag", "2i", 0.3017, 0.5985, 0.4159], ["As", "2i", 0.3629, 0.6442, 0.7357], ["S", "2i", 0.055, 0.5637, 0.785], ["S", "2i", 0.3295, 0.224, 0.086], ["S", "2i", 0.3311, 0.3549, 0.6188], ["S", "2i", 0.3759, 0.877, 0.614]], "relaxed_in": "r²SCAN+rVV10", "starting_structure": "a calculated one from the Open Quantum Materials Database"}, "ground_state": {"method": "r²SCAN+rVV10", "program": "dft", "energy_above_hull_meV_per_atom": 0, "magnetic_order": "none"}, "notes_on_the_results": {"notes": ["Every transition is moved up by 0.79 eV, which makes the least direct gap 2.72 eV, as in HSE06. The band gap in HSE06 is 2.67 eV, and without phonons nothing is absorbed between the two.", "The transition across r²SCAN+rVV10's least direct gap, at Γ, is forbidden or nearly so: its Kane energy 2|p|²/m is under 0.01 eV. The first transition at that point whose mean Kane energy is 1 eV or more lies 0.41 eV higher.", "Some polarisation reaches 1 per μm at 2.80 eV, and at 2.99 eV all of them do, a spread of 0.19 eV. The first polarisation lies at 14° from a and the last at 34° from c, 89° apart.", "Up to 10 eV, the mean ε₂, smoothed, has peaks of 1.8 at 4.0 eV, 5.3 at 6.1 eV, 6.6 at 7.8 eV and 4.9 at 9.4 eV.", "The mean index rises by 0.1147 from 656 to 486 nm, for an Abbe number of 10.8, which doesn't count, since the crystal absorbs at or near those wavelengths.", "Sunlight (AM1.5G) offers 4.3 mA/cm² above the band gap of 2.67 eV, of which a film 500 nm thick on a mirror, with no reflection at its front, absorbs 2.9. With only the radiative loss of a perfect absorber with that gap, a film's efficiency would be 6.3%."]}, "run_times": {"this_property": ["HSE06 single point with band energies (16 atoms, 24 k-points, bands at 4 k-points): 26 s on 32 vCPUs (AMD EPYC).", "r²SCAN+rVV10 single point with independent-particle optics, 2 runs (16 atoms, 48 k-points): 22 s (1 k-point for the optics, 30 empty bands) and 6.1 min (79 empty bands) on 16 vCPUs (AMD EPYC).", "Together these used 2.0 vCPU-hours."]}}